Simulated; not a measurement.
{"formula": "CaPtTeO6", "space_group": "P-31c", "property": "spin–orbit splittings at the band edges", "method": {"name": "r²SCAN with spin–orbit coupling", "program": "dft", "known_error": "In our tests on 11 semiconductors with no atom heavier than tellurium, r²SCAN's split-off energies were typically 5% under the measured ones (in Carrier and Wei, arXiv:cond-mat/0403409), while its gaps are usually too narrow, and its spin splittings have had only one test against measurement (Sakano et al., arXiv:1205.3005)."}, "notes": ["The bands, and so the gap, were made self-consistent with spin–orbit coupling, with no atom moved.", "The crystal has an inversion, which with time reversal keeps every level twofold, so no band's spins are split.", "Coordinates of k are in the reciprocal axes of the conventional cell.", "The remaining notes are on the crystal's structure and ground state.", "In our tests on compounds of Rh, Ir, Pd, Pt or Au with oxygen or a halogen, the gap in r²SCAN was typically 30 to 50% narrower than HSE06's, which may itself be too wide."], "values": {"r²SCAN_gap_without_the_coupling_eV": 2.83, "r²SCAN_gap_with_the_coupling_eV": 2.75, "valence_top_at": "near k = (0.53, −0.06, 0.28)", "conduction_bottom_at": "K", "valence_spin_splitting_meV": 0, "valence_spin_splitting_coefficient_α_eV_Å": 0, "conduction_spin_splitting_meV": 0, "conduction_spin_splitting_coefficient_α_eV_Å": 0}, "structure": {"cell": {"a": 5.205, "c": 10.028}, "sites": [["Ca", "2b", 0, 0, 0], ["Pt", "2c", "1/3", "2/3", 0.25], ["Te", "2d", "2/3", "1/3", 0.25], ["O", "12i", 0.0099, 0.3678, 0.6433]], "relaxed_in": "r²SCAN", "starting_structure": "a calculated one from the Alexandria database"}, "ground_state": {"method": "r²SCAN", "program": "dft", "energy_above_hull_meV_per_atom": 0, "magnetic_order": "none"}, "notes_on_the_results": {"notes": ["Without the coupling, neither edge is a threefold level that lies clear of the other bands, so no split-off energy is given."]}, "run_times": {"this_property": ["r²SCAN+SOC single point with band energies (18 atoms, 48 k-points, with a search for the band edges over many further k-points): 17 s on 16 vCPUs (AMD EPYC)."]}}